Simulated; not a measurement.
{"formula": "Ba2ScAg3Sb4", "space_group": "P-4m2", "property": "orbital make-up of the electronic states", "method": {"name": "r²SCAN+rVV10, with Löwdin's projections of the states", "program": "our DFT code", "known_error": "In our tests on 61 crystals, our DFT code and VASP agreed within 0.05 eV on a centre and 1 point on a share nine times in ten, but another choice of orbitals often changes a share by 10 to 60% of itself, and typically moves a centre by 0.1 eV, or by 0.3 for an early metal's d and 0.7 for a metal's p."}, "notes": ["Our DFT code projects the states on free atoms' orbitals, made orthogonal by Löwdin's method, and our own script averages over energy, so counts and shares are approximate.", "A shell's centre is the mean energy of the middle 80% of its filled states, over all its element's atoms, and its marks are the means around their 10% and 90% points. Its count includes its share of the bonds, so a formally empty shell has one too.", "Energies are from the Fermi level, and states are counted down to −12 eV, or −17 for Ba 5p, Sc 3d, Sb 5s and Sb 5p. A shell may have gaps between its marks, so its centre is a mean and needn't be a level. Weight in a distant band can pull a mark far out, and the centre too.", "Densities of states are of both spins, and are converged to about 5%, except beside narrow peaks and in dips. Those at the Fermi level are averaged over about 0.1 eV, so beside a steep edge they take in its tail.", "The rest of the states lies in shells that aren't named, such as most elements' outer s, or in no orbital, as between the atoms. Most metals' empty p shells aren't projected on, so their neighbours' counts and shares take in part of that weight.", "The empty d shell of Ba is projected on for the shares, and not for the counts.", "The d shells of Ba and Sc are wide enough to take in part of the neighbours' states, so their weight in the filled states and at the Fermi level can be too high.", "These states are calculated without spin–orbit coupling, which would split Ba 5p and Sb 5p."], "caution": "The crystal's structure or ground state is in some doubt; see the notes after the results.", "structure": {"cell": {"a": 4.886, "c": 11.606}, "sites": [["Ba", "2g", 0, 0.5, 0.2699], ["Sc", "1a", 0, 0, 0], ["Ag", "1b", 0.5, 0.5, 0], ["Ag", "2g", 0, 0.5, 0.6257], ["Sb", "1c", 0.5, 0.5, 0.5], ["Sb", "1d", 0, 0, 0.5], ["Sb", "2g", 0, 0.5, 0.8646]], "relaxed_in": "r²SCAN+rVV10", "starting_structure": "a calculated one from the Alexandria database"}, "values": {"filled_shells": {"Ba 5p": {"electrons_per_atom": 6.0, "centre_eV": -14.44, "lower_mark_eV": -14.5, "upper_mark_eV": -14.1}, "Sc 3d": {"electrons_per_atom": 1.9, "centre_eV": -2.18, "lower_mark_eV": -6.1, "upper_mark_eV": -0.1}, "Ag 4d": {"electrons_per_atom": 9.8, "centre_eV": -5.51, "lower_mark_eV": -6.0, "upper_mark_eV": -4.3}, "Sb 5s": {"electrons_per_atom": 1.7, "centre_eV": -9.87, "lower_mark_eV": -10.9, "upper_mark_eV": -5.3}, "Sb 5p": {"electrons_per_atom": 4.2, "centre_eV": -3.18, "lower_mark_eV": -6.0, "upper_mark_eV": -1.3}}, "states_at_the_fermi_level_per_eV_per_atom": 0.45, "mean_states_per_eV_per_atom_in_ranges_from_the_fermi_level": {"−1.5 to 0 eV": 0.22, "−0.3 to 0 eV": 0.3, "0 to 0.3 eV": 0.56, "0 to 1.5 eV": 0.71}, "shares_at_the_fermi_level_percent": {"Sc 3d": 42, "Ba 5d": 21, "Sb 5p": 18, "Ag 4d": 2, "Sb 5s": 2, "the rest": 14}, "states_at_the_fermi_level_per_eV_per_atom_of_its_element": {"Ba 5d": 0.46, "Sc 3d": 1.86, "Ag 4d": 0.037, "Sb 5s": 0.026, "Sb 5p": 0.21}}, "ground_state": {"method": "r²SCAN+rVV10", "program": "our DFT code", "energy_above_hull_meV_per_atom": 94, "magnetic_order": "ferromagnetic", "kind_of_order_is_decided_in_this_method": false}, "notes_on_the_results": {"notes": ["Within 1.5 eV of the Fermi level the density of states, per eV and atom and averaged over about 0.1 eV, is highest (0.98) at +1.20 eV. Within 1.5 eV of the Fermi level it is lowest (0.12) at −0.45 eV.", "The remaining notes are on the crystal's structure and ground state.", "The magnetic order is undecided, since the lowest states are too close to rank with confidence. DFT often gives a metal weak moments that the real one lacks, so this one's may not be real."]}, "run_times": {"this_property": ["Our DFT code, r²SCAN+rVV10 single point with density of states, 2 runs (10 atoms, 147 k-points, 1,176-point k-mesh for the density of states, spin-polarised): 82 to 87 s each on 16 vCPUs (AMD EPYC).", "Of these, the runs added for the analysis of the shells (methods run: r²SCAN+rVV10) used 23 vCPU-minutes.", "Of these, the runs added for the analysis of the Fermi level (methods run: r²SCAN+rVV10) used 22 vCPU-minutes.", "A calculation may also rest on runs that weren't added for it."]}}